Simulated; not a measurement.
{"material": "amorphous P₀.₈Al₀.₂O₁.₆₇N₀.₄₂ on GaN", "family": "amorphous insulators on GaN and silicon carbide", "design": {"channel": "GaN", "host": "P", "guest": "Al", "share": 0.2, "nitrogen": 0.2}, "what": "one cell of amorphous P₀.₈Al₀.₂O₁.₆₇N₀.₄₂", "formula": "Al7N15O58P28", "method": "Quenched from the melt with the learned potential PET-MAD, which also gave the vibrations, and relaxed with its cell in r²SCAN (our DFT code). The gap with vibrations is from one snapshot, so its difference from the gap at rest is noisy. A gap is at Γ. It passes over one filled level for every 20 anions, and up to as many empty ones that are spread over fewer than ten atoms. The optical permittivity is from r²SCAN in VASP.", "check_against_measurements": {"summary": "Barriers for holes were compared with 18 photoemission values from three groups, mostly of simple oxides on GaN. A change of insulator within one group's values was 0.63 eV off, against 1.03 eV for predicting no change, but among the metal oxides alone it was hardly better than predicting no change. Barriers for electrons failed the same check (1.6 eV off, no better than no change), and oxynitrides, the interface's own dipole and the other properties are unchecked.", "properties": {"barrier for holes": {"bar": "missed, with an error in a change of 0.63 eV, where 0.5 was allowed and predicting no change gives 1.03", "least_change_taken_as_resolved": "0.65 eV"}}, "failed": {"barrier for electrons": "an error in a change of 1.63 eV, against a bar of 0.50 and 1.60 for predicting no change"}}, "known_limit": "Against 12 measured cases on GaN and SiC, ten of this method's conduction edges were within about 0.8 eV, as often high as low. MgO's was about 3 eV too low, and that of an oxide of Al and Ti 1.5 eV too high. So a change in the barrier for electrons between insulators was no better than predicting none.", "caveats": ["By our own rule, a cell is partly crystallised if its cations' strongest Bragg peak is over half a perfect crystal's. Glassy ones have 0.15 to 0.4 of it, and some lie between.", "The hybrid's gaps of these glasses can miss those of real films by about 2 eV either way. Silica's is 9.9 eV against a measured 8.9 (Afanas'ev and Stesmans, 2000), and MgO's barriers on GaN are 2.3 eV for holes and 0.1 for electrons, against a measured 1.2 and 2.8 (Supardan and colleagues, 2019)."], "quench_ps": 13.8, "partly_crystallised": false, "density_g_cm3": 2.165, "optical_permittivity_zz": 2.243, "gap_ev": {"r2scan": 5.123, "hse06": 6.203, "dielectric_dependent_pbe0": 8.974, "dielectric_dependent_pbe0_with_vibrations": 8.581}, "cations": {"Al": {"anions_around": 4.571, "median_bond_angstrom": 1.805}, "P": {"anions_around": 3.964, "median_bond_angstrom": 1.568}}, "largest_force_left_ev_angstrom": 0.029, "structure_from_learned_potential": {"lattice_angstrom": [[12.079, 0.0, 0.0], [0.0, 12.079, 0.0], [0.0, 0.0, 12.079]], "sites_fractional": [["O", 0.6513, 0.5929, 0.4725], ["Al", 0.2777, 0.5633, 0.1632], ["O", 0.1291, 0.9261, 0.9979], ["O", 0.4242, 0.549, 0.181], ["P", 0.0703, 0.2058, 0.7518], ["Al", 0.9503, 0.5146, 0.3275], ["O", 0.6857, 0.5671, 0.2678], ["O", 0.1922, 0.3051, 0.3781], ["P", 0.5796, 0.9397, 0.9803], ["O", 0.7542, 0.7061, 0.1134], ["O", 0.565, 0.4065, 0.0622], ["O", 0.2233, 0.4272, 0.1351], ["P", 0.7489, 0.2133, 0.6374], ["O", 0.8248, 0.5043, 0.4084], ["O", 0.8329, 0.3774, 0.9047], ["O", 0.4858, 0.2604, 0.4575], ["P", 0.0569, 0.7378, 0.4223], ["P", 0.6609, 0.157, 0.2488], ["N", 0.9725, 0.8106, 0.4873], ["N", 0.0574, 0.2874, 0.2083], ["O", 0.3793, 0.7157, 0.4873], ["O", 0.6213, 0.8932, 0.7049], ["O", 0.8798, 0.585, 0.2139], ["O", 0.3976, 0.6772, 0.9127], ["O", 0.9456, 0.2151, 0.0385], ["P", 0.2534, 0.0522, 0.818], ["P", 0.181, 0.8981, 0.2941], ["O", 0.8311, 0.8136, 0.9563], ["N", 0.6465, 0.3946, 0.3877], ["O", 0.7512, 0.2607, 0.7579], ["N", 0.8561, 0.897, 0.1504], ["O", 0.7191, 0.0929, 0.6516], ["O", 0.646, 0.434, 0.8176], ["P", 0.4653, 0.1068, 0.1252], ["P", 0.8491, 0.9986, 0.2315], ["P", 0.0232, 0.1787, 0.1295], ["O", 0.859, 0.2304, 0.5814], ["N", 0.1705, 0.7181, 0.4822], ["O", 0.2951, 0.0466, 0.9364], ["O", 0.7927, 0.9121, 0.5361], ["P", 0.78, 0.6564, 0.239], ["O", 0.1686, 0.9531, 0.7974], ["P", 0.9087, 0.92, 0.487], ["O", 0.1778, 0.1599, 0.8134], ["O", 0.1295, 0.1294, 0.0865], ["N", 0.3437, 0.0507, 0.7284], ["O", 0.3444, 0.0946, 0.1393], ["O", 0.0365, 0.3003, 0.8275], ["P", 0.019, 0.0656, 0.3409], ["Al", 0.9612, 0.3296, 0.9468], ["O", 0.2815, 0.853, 0.3627], ["O", 0.2226, 0.917, 0.1782], ["P", 0.6079, 0.2947, 0.0615], ["P", 0.1332, 0.8634, 0.8905], ["N", 0.2069, 0.7628, 0.8777], ["O", 0.9106, 0.0095, 0.9431], ["P", 0.7011, 0.5114, 0.3917], ["P", 0.0737, 0.294, 0.3573], ["O", 0.4592, 0.5365, 0.3954], ["P", 0.4934, 0.7439, 0.8631], ["N", 0.9079, 0.9821, 0.3589], ["O", 0.6599, 0.2746, 0.5692], ["P", 0.7806, 0.8261, 0.0748], ["P", 0.6018, 0.2904, 0.4445], ["O", 0.9717, 0.0131, 0.5476], ["N", 0.7321, 0.05, 0.2342], ["N", 0.6797, 0.2497, 0.1616], ["P", 0.8972, 0.9073, 0.881], ["P", 0.0986, 0.4093, 0.147], ["O", 0.007, 0.6302, 0.3894], ["O", 0.635, 0.0143, 0.9045], ["Al", 0.5224, 0.6648, 0.4594], ["O", 0.4498, 0.7874, 0.7463], ["O", 0.658, 0.8691, 0.0573], ["O", 0.6694, 0.2627, 0.9469], ["P", 0.2607, 0.6524, 0.9236], ["Al", 0.9864, 0.1575, 0.5701], ["O", 0.098, 0.2397, 0.6321], ["Al", 0.7466, 0.9519, 0.6692], ["P", 0.7194, 0.3476, 0.8559], ["P", 0.2796, 0.7234, 0.413], ["O", 0.4887, 0.8587, 0.9364], ["O", 0.0422, 0.4112, 0.0341], ["N", 0.0145, 0.1795, 0.4092], ["O", 0.8382, 0.9061, 0.7707], ["P", 0.5227, 0.8408, 0.647], ["O", 0.9928, 0.3847, 0.3889], ["N", 0.9627, 0.0883, 0.2125], ["P", 0.3706, 0.0328, 0.5993], ["N", 0.1345, 0.0094, 0.3455], ["N", 0.2964, 0.6448, 0.3021], ["O", 0.666, 0.1888, 0.3741], ["O", 0.0081, 0.8387, 0.856], ["Al", 0.2249, 0.0192, 0.0691], ["O", 0.7831, 0.7495, 0.3166], ["O", 0.2481, 0.649, 0.0515], ["O", 0.5077, 0.995, 0.0749], ["O", 0.0898, 0.8038, 0.3007], ["O", 0.0617, 0.4989, 0.2245], ["O", 0.5633, 0.7507, 0.5723], ["O", 0.2361, 0.5501, 0.8643], ["P", 0.4303, 0.6061, 0.294], ["O", 0.5014, 0.2035, 0.0505], ["O", 0.6041, 0.6981, 0.8661], ["O", 0.5296, 0.1167, 0.2369], ["O", 0.5075, 0.7072, 0.3099], ["O", 0.9833, 0.1181, 0.7327], ["N", 0.4507, 0.932, 0.5862]]}, "structure_after_r2scan": {"lattice_angstrom": [[12.393, -0.556, 0.185], [-0.556, 11.714, 0.382], [0.185, 0.382, 11.631]], "sites_fractional": [["O", 0.6111, 0.5786, 0.4906], ["Al", 0.2658, 0.5967, 0.1523], ["O", 0.1467, 0.9379, 0.9844], ["O", 0.4105, 0.5884, 0.1551], ["P", 0.1004, 0.2292, 0.7342], ["Al", 0.908, 0.5042, 0.3275], ["O", 0.6476, 0.5527, 0.2797], ["O", 0.1384, 0.3697, 0.3845], ["P", 0.5719, 0.9327, 0.9646], ["O", 0.7181, 0.7076, 0.1192], ["O", 0.5942, 0.4096, 0.057], ["O", 0.2009, 0.4608, 0.1358], ["P", 0.777, 0.1951, 0.6497], ["O", 0.7774, 0.4832, 0.4218], ["O", 0.8659, 0.3817, 0.8714], ["O", 0.5019, 0.1949, 0.5502], ["P", 0.0432, 0.7138, 0.433], ["P", 0.6666, 0.1471, 0.2696], ["N", 0.9906, 0.8014, 0.5093], ["N", 0.0505, 0.2966, 0.1983], ["O", 0.358, 0.6961, 0.4958], ["O", 0.6355, 0.8677, 0.7081], ["O", 0.8391, 0.5761, 0.2124], ["O", 0.367, 0.6602, 0.8918], ["O", 0.9856, 0.2178, 0.009], ["P", 0.2756, 0.0919, 0.8068], ["P", 0.1739, 0.8926, 0.3024], ["O", 0.853, 0.799, 0.9686], ["N", 0.5889, 0.3726, 0.4226], ["O", 0.7673, 0.2219, 0.7773], ["N", 0.8325, 0.8998, 0.1552], ["O", 0.7381, 0.0713, 0.6414], ["O", 0.6739, 0.4044, 0.7981], ["P", 0.4865, 0.0869, 0.1307], ["P", 0.8513, 0.9955, 0.2402], ["P", 0.0407, 0.1845, 0.1183], ["O", 0.8857, 0.2299, 0.5938], ["N", 0.1505, 0.6707, 0.4808], ["O", 0.3129, 0.078, 0.9281], ["O", 0.7975, 0.8701, 0.5385], ["P", 0.7485, 0.6469, 0.2451], ["O", 0.1931, 0.9895, 0.776], ["P", 0.9155, 0.8981, 0.497], ["O", 0.211, 0.1998, 0.7951], ["O", 0.151, 0.1408, 0.0966], ["N", 0.3721, 0.112, 0.7127], ["O", 0.3669, 0.077, 0.1406], ["O", 0.0715, 0.3297, 0.7997], ["P", 0.0253, 0.0591, 0.3361], ["Al", 0.9906, 0.3487, 0.9202], ["O", 0.263, 0.8487, 0.3829], ["O", 0.2181, 0.9138, 0.1804], ["P", 0.6334, 0.2978, 0.0743], ["P", 0.1471, 0.8844, 0.8703], ["N", 0.2143, 0.787, 0.8419], ["O", 0.9242, 0.0093, 0.9465], ["P", 0.6584, 0.4973, 0.4107], ["P", 0.0398, 0.3059, 0.3496], ["O", 0.4381, 0.5362, 0.3761], ["P", 0.4745, 0.7285, 0.8566], ["N", 0.9165, 0.963, 0.3615], ["O", 0.6911, 0.2667, 0.585], ["P", 0.7737, 0.8255, 0.0693], ["P", 0.6107, 0.2605, 0.4832], ["O", 0.9585, 0.0012, 0.5657], ["N", 0.7473, 0.0558, 0.2658], ["N", 0.6851, 0.2598, 0.1926], ["P", 0.9133, 0.9062, 0.8838], ["P", 0.0785, 0.4343, 0.1417], ["O", 0.9637, 0.6175, 0.4034], ["O", 0.5871, 0.0227, 0.8724], ["Al", 0.4986, 0.6621, 0.4574], ["O", 0.445, 0.8003, 0.7392], ["O", 0.6788, 0.8805, 0.0023], ["O", 0.7133, 0.2646, 0.9728], ["P", 0.2332, 0.6674, 0.9081], ["Al", 0.003, 0.1494, 0.5724], ["O", 0.121, 0.2513, 0.6049], ["Al", 0.7637, 0.9274, 0.6671], ["P", 0.7503, 0.3342, 0.8525], ["P", 0.2624, 0.7066, 0.4194], ["O", 0.4848, 0.8301, 0.948], ["O", 0.0325, 0.4406, 0.0223], ["N", 0.0189, 0.1716, 0.4062], ["O", 0.8458, 0.9007, 0.7786], ["P", 0.5329, 0.8504, 0.6429], ["O", 0.9312, 0.3576, 0.3669], ["N", 0.9708, 0.0833, 0.2044], ["P", 0.4578, 0.0847, 0.6269], ["N", 0.1354, 0.0071, 0.3495], ["N", 0.2889, 0.6562, 0.2948], ["O", 0.6489, 0.1653, 0.4061], ["O", 0.0228, 0.8572, 0.8417], ["Al", 0.2358, 0.0286, 0.069], ["O", 0.7622, 0.7339, 0.3289], ["O", 0.2259, 0.6841, 0.0391], ["O", 0.5273, 0.9745, 0.0833], ["O", 0.0805, 0.7906, 0.3073], ["O", 0.026, 0.5109, 0.22], ["O", 0.544, 0.7748, 0.547], ["O", 0.1819, 0.5621, 0.8664], ["P", 0.4177, 0.6241, 0.2791], ["O", 0.5338, 0.1929, 0.0554], ["O", 0.5711, 0.6692, 0.8501], ["O", 0.5415, 0.0894, 0.2505], ["O", 0.4989, 0.7262, 0.3061], ["O", 0.0169, 0.1258, 0.7391], ["N", 0.5005, 0.9751, 0.592]]}, "run_times": ["r²SCAN and HSE06 on the channel's crystal in our DFT code (4 atoms): 11 s on 16 vCPUs (Intel Xeon).", "melt, quench and vibrations of the glass with PET-MAD, 6 runs (108 atoms): 1,962 to 2,296 s each on 4 vCPUs (AMD EPYC).", "r²SCAN relaxation of the glass in our DFT code, 6 runs (108 atoms): 320 to 1,311 s each on 16 vCPUs (AMD EPYC, Intel Xeon).", "levels of the glass in our DFT code, once with HSE06 and twice with dielectric-dependent PBE0, 6 runs (108 atoms): 285 to 756 s each on 16 vCPUs (Intel Xeon).", "melt and quench of the insulator on the channel with PET-MAD, 10 runs (300 atoms): 749 to 3,875 s each on 16 vCPUs (AMD EPYC, Intel Xeon).", "r²SCAN relaxation of the stack in our DFT code, 10 runs (390 atoms): 839 to 1,822 s each on 16 vCPUs (Intel Xeon)."]}